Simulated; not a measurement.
{"material": "amorphous In₇₀W₁₆Zn₁₄ oxide", "family": "amorphous oxide semiconductors", "design": {"base": "In", "second": "Zn", "second_percent": 14, "third": "W", "third_percent": 16, "fourth": null, "fourth_percent": 0}, "nominal_atomic_percent": {"In": 26.22, "O": 62.55, "W": 5.99, "Zn": 5.24}, "method": "One cell of this glass, which learned potentials quenched from the melt and DFT then relaxed. One cell's values scatter about the glass's. Springs kept the hot anions from pairing. So fast a quench leaves more disorder than a real glass has, and the composition may really crystallise or unmix. VASP then calculated the cells in r²SCAN+rVV10 at one k-point, without spin. A cell counts as relaxed if no force is over 0.15 eV/Å. A learned potential proposes how the ions follow a strain or a field, and directions in which it slides are pinned. That can leave one cell's modulus a fifth too high. The moduli are Voigt's averages, an upper bound. Neighbours are counted within 1.32 times the cation's usual distance to its three nearest anions, and their means are over the cations. The mean bond length averages each kind of bond's median. The formation energy is from the elements' crystals and molecules, whose runs had their own cutoff and k-meshes, with no correction. The electrons' responses are plain r²SCAN's. The spectrum is of independent electrons on a finer mesh, with the empty bands raised by HSE06's shift. Tauc's line is fitted where α is 30,000 to 200,000 per cm, and no gap is given where it ends well below the cells' lowest transitions. The index is at 633 nm, from ε∞ in a finite field, with that spectrum's dispersion.", "check_against_measurements": {"summary": "Against measurements on dense films and bulk glasses of oxides and oxynitrides, this method's mean error, and its root-mean-square error in a change, were: density 1% low and 5% (45 cases); Young's modulus 18% low and 21% (29 cases); index 1% high and 3% (34 cases); dielectric constant κ 3% low and 37% (76 cases); Tauc gap 13% low and 23% (31 cases, and 1 with no value). Over amorphous materials of all sorts, they were 1% high and 2% for 50 bond lengths, and 1% high and 13% for 53 coordination numbers. No formation energy or thermal conductivity was compared.", "properties": {"density": {"bar": "met", "least_change_taken_as_resolved": "12%"}, "Young's modulus": {"bar": "missed, with an error in a change of 21% (23% among films), against a bar of 11% and 64% for predicting no change", "least_change_taken_as_resolved": "26%"}, "refractive index": {"bar": "missed, with an error in a change of 4.1% among films, against a bar of 3.5% and 19% for predicting no change", "least_change_taken_as_resolved": "7%"}, "dielectric constant κ": {"bar": "missed, with an error in a change of 37% (45% among films), against a bar of 15% and 90% for predicting no change", "least_change_taken_as_resolved": "57%"}, "mean bond length": {"bar": "missed, with an error in a change of 2.7% among films, against a bar of 2% and 22% for predicting no change", "least_change_taken_as_resolved": "4%"}, "mean coordination number": {"bar": "missed, with an error in a change of 13% (15% among films), against a bar of 10% and 69% for predicting no change", "least_change_taken_as_resolved": "17%"}}}, "atoms_in_the_cell": {"In": 26, "O": 62, "W": 6, "Zn": 5}, "density_g_per_cm3": 6.439, "youngs_modulus_gpa": 79.399, "mean_coordination": 5.297, "mean_bond_length_angstrom": 2.079, "formation_energy_ev_per_atom": -1.845, "bulk_modulus_gpa": 70.907, "shear_modulus_gpa": 30.227, "failures": [], "structure_from_the_learned_potential": {"cubic_cell_side_angstrom": 11.201, "positions_angstrom": {"In": [[9.835, 3.371, 5.818], [4.436, 10.136, 5.763], [7.269, 7.62, 6.512], [1.802, 7.357, 10.298], [5.536, 10.546, 2.639], [6.873, 10.005, 8.438], [3.74, 2.883, 8.979], [8.234, 1.701, 3.078], [6.707, 7.332, 2.527], [2.045, 4.955, 7.36], [10.349, 6.191, 8.142], [10.189, 8.728, 1.914], [0.881, 6.131, 2.048], [1.687, 3.814, 0.169], [2.34, 8.91, 2.303], [5.38, 6.044, 8.358], [9.154, 4.862, 2.769], [9.443, 0.214, 7.068], [8.091, 7.258, 10.497], [9.954, 7.576, 4.93], [0.043, 0.774, 0.916], [6.516, 4.551, 4.928], [2.524, 0.537, 3.672], [0.573, 3.049, 2.998], [11.038, 2.921, 8.731], [7.993, 10.104, 4.641]], "O": [[10.043, 9.447, 3.901], [10.636, 4.311, 4.179], [6.072, 10.914, 4.587], [7.632, 8.058, 4.376], [3.737, 4.888, 8.567], [4.431, 4.215, 4.576], [5.304, 1.626, 8.677], [10.799, 10.416, 8.267], [8.146, 3.329, 4.403], [3.676, 9.968, 3.598], [10.171, 10.296, 0.426], [3.431, 0.762, 5.617], [1.734, 2.887, 9.554], [2.686, 2.916, 6.989], [5.497, 8.787, 1.636], [4.062, 7.428, 9.56], [11.181, 4.452, 7.117], [8.376, 5.301, 0.21], [5.691, 9.105, 7.0], [10.402, 2.248, 10.716], [3.193, 8.653, 0.429], [3.746, 2.153, 3.059], [9.907, 4.475, 9.552], [2.192, 5.766, 0.404], [11.076, 4.403, 1.403], [0.192, 7.964, 6.556], [1.024, 1.697, 4.489], [9.074, 0.681, 5.0], [1.149, 6.19, 8.739], [7.717, 2.702, 10.13], [6.327, 4.168, 8.736], [7.622, 0.753, 8.034], [2.747, 9.269, 6.736], [7.017, 7.3, 8.658], [8.267, 8.222, 1.263], [10.838, 1.811, 7.026], [2.139, 7.166, 3.402], [4.569, 0.41, 1.049], [10.22, 6.767, 3.004], [1.399, 9.007, 9.054], [8.716, 3.131, 1.544], [6.061, 6.963, 0.083], [0.694, 10.735, 6.031], [3.979, 3.161, 0.086], [4.738, 6.666, 3.505], [7.241, 5.485, 3.157], [9.097, 6.434, 6.414], [10.29, 1.372, 2.673], [8.157, 9.59, 10.003], [6.003, 5.985, 6.313], [6.016, 2.831, 6.364], [8.413, 9.537, 6.692], [7.594, 11.044, 2.261], [1.626, 2.08, 1.371], [5.499, 9.746, 10.13], [1.155, 10.639, 2.482], [10.009, 7.494, 9.731], [8.472, 3.124, 7.391], [2.236, 4.617, 3.123], [6.217, 2.46, 1.964], [0.729, 8.014, 1.048], [2.816, 6.073, 5.769]], "W": [[8.954, 3.61, 10.971], [3.362, 5.715, 4.111], [4.571, 2.137, 1.473], [1.043, 9.374, 7.282], [4.873, 8.312, 10.932], [6.815, 2.608, 8.017]], "Zn": [[8.081, 10.228, 0.584], [4.154, 2.568, 5.706], [1.527, 1.427, 6.368], [10.164, 9.439, 9.777], [10.869, 0.093, 4.155]]}}, "structure_relaxed_by_dft": {"cubic_cell_side_angstrom": 11.172, "positions_angstrom": {"In": [[9.8, 3.416, 5.772], [4.441, 10.088, 5.751], [7.248, 7.618, 6.556], [1.791, 7.331, 10.274], [5.506, 10.561, 2.631], [6.83, 10.103, 8.441], [3.755, 2.822, 8.921], [8.231, 1.688, 3.084], [6.669, 7.321, 2.514], [2.052, 4.943, 7.344], [10.319, 6.195, 8.104], [10.172, 8.71, 1.89], [0.857, 6.092, 2.031], [1.734, 3.817, 0.12], [2.346, 8.867, 2.304], [5.356, 5.998, 8.374], [9.079, 4.881, 2.674], [9.476, 0.18, 7.01], [8.085, 7.219, 10.499], [9.891, 7.532, 4.892], [0.124, 0.745, 0.912], [6.513, 4.559, 4.965], [2.504, 0.496, 3.731], [0.587, 3.039, 2.968], [11.015, 2.939, 8.684], [7.971, 10.063, 4.608]], "O": [[10.012, 9.41, 3.882], [10.568, 4.31, 4.09], [6.055, 10.88, 4.589], [7.591, 8.018, 4.382], [3.704, 4.846, 8.59], [4.434, 4.231, 4.547], [5.344, 1.563, 8.681], [10.824, 10.389, 8.253], [8.098, 3.307, 4.408], [3.673, 9.913, 3.611], [10.163, 10.282, 0.417], [3.419, 0.731, 5.654], [1.734, 2.822, 9.506], [2.689, 2.911, 6.949], [5.479, 8.802, 1.63], [4.063, 7.401, 9.536], [11.163, 4.46, 7.063], [8.461, 5.306, 0.32], [5.687, 9.111, 7.036], [10.424, 2.232, 10.699], [3.184, 8.665, 0.423], [3.711, 2.133, 3.16], [9.894, 4.5, 9.53], [2.225, 5.764, 0.425], [11.052, 4.348, 1.314], [0.158, 7.91, 6.545], [1.006, 1.702, 4.486], [9.046, 0.674, 4.953], [1.129, 6.11, 8.768], [7.798, 2.699, 10.062], [6.257, 4.129, 8.803], [7.686, 0.806, 7.991], [2.727, 9.193, 6.613], [7.028, 7.205, 8.669], [8.243, 8.219, 1.265], [10.77, 1.837, 6.983], [2.084, 7.14, 3.406], [4.424, 0.397, 1.078], [10.175, 6.751, 2.959], [1.472, 8.957, 8.986], [8.646, 3.085, 1.536], [6.055, 6.95, 0.125], [0.657, 10.697, 5.994], [3.95, 3.166, 0.083], [4.695, 6.694, 3.465], [7.181, 5.469, 3.157], [9.048, 6.38, 6.378], [10.291, 1.375, 2.625], [8.123, 9.603, 9.965], [5.956, 5.998, 6.324], [5.978, 2.838, 6.377], [8.401, 9.514, 6.672], [7.575, 11.01, 2.269], [1.706, 2.075, 1.352], [5.469, 9.749, 10.103], [1.158, 10.598, 2.484], [9.992, 7.492, 9.705], [8.423, 3.255, 7.352], [2.22, 4.6, 3.113], [6.118, 2.396, 1.953], [0.736, 7.984, 1.027], [2.813, 6.079, 5.766]], "W": [[9.019, 3.59, 10.961], [3.347, 5.715, 4.099], [4.446, 2.132, 1.508], [1.05, 9.321, 7.239], [4.862, 8.301, 10.911], [6.829, 2.622, 8.016]], "Zn": [[8.06, 10.222, 0.583], [4.136, 2.558, 5.63], [1.506, 1.434, 6.368], [10.114, 9.438, 9.743], [10.84, 0.087, 4.115]]}}, "run_times": ["melt and quench on the learned potential PET-MAD-S 1.6, 2 runs (99 atoms): 8,827 to 9,249 s each on 4 vCPUs (AMD EPYC).", "r²SCAN+rVV10 relaxation in VASP, 6 runs (99 to 101 atoms): 1,333 to 4,920 s each on 16 vCPUs (AMD EPYC, Intel Xeon).", "r²SCAN response to a field in VASP, 3 runs (99 to 101 atoms): 1,712 to 3,415 s each on 16 vCPUs (AMD EPYC, Intel Xeon).", "r²SCAN+rVV10 force constants in VASP, 3 runs (99 to 101 atoms): 1,110 to 3,652 s each on 16 vCPUs (AMD EPYC, Intel Xeon).", "r²SCAN+rVV10 elastic constants in VASP, 5 runs (99 to 101 atoms): 2,414 to 5,340 s each on 16 vCPUs (AMD EPYC, Intel Xeon).", "HSE06 levels in VASP, 3 runs (99 to 101 atoms): 220 to 397 s each on 16 vCPUs (AMD EPYC, Intel Xeon).", "r²SCAN optical spectrum in VASP, 3 runs (99 to 101 atoms): 1,346 to 2,626 s each on 16 vCPUs (AMD EPYC, Intel Xeon).", "melt and quench on the learned potential PET-MAD-S 1.6 (with VASP's single points, to correct its pressure), 3 runs (99 to 101 atoms): 3,541 to 4,761 s each on 16 vCPUs (AMD EPYC).", "melt and quench on the learned potential PET-MAD-S 1.6 (99 atoms): 3,001 s on 16 vCPUs (AMD EPYC)."]}